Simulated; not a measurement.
{"formula": "CaFeSi", "space_group": "P4/nmm", "property": "band gap", "method": {"name": "HSE06, without phonons or spin–orbit coupling", "program": "dft", "known_error": "In our tests HSE06 closed several narrow gaps, of up to 0.3 eV, and an optical one of 0.75 eV. A zero can also be false where the real crystal has a lower symmetry."}, "notes": ["The remaining notes are on the crystal's structure and ground state.", "r²SCAN puts the magnetic metals Cr, Fe and Co too low in energy beside many of their compounds, so one that has been made can seem unstable, most of all where that element is among its competing phases.", "r²SCAN can give a metal moments that are too large, or that the real one lacks, and can choose the wrong order."], "caution": "The crystal's structure or ground state is in some doubt; see the notes after the results.", "values": {"band_gap_eV": 0.0}, "structure": {"origin_choice": 2, "cell": {"a": 4.133, "c": 6.747}, "sites": [["Ca", "2c", 0.25, 0.25, 0.3273], ["Fe", "2a", 0.75, 0.25, 0], ["Si", "2c", 0.25, 0.25, 0.8124]], "relaxed_in": "r²SCAN", "starting_structure": "a calculated one, made by putting other elements into a structure from the Materials Project or the Crystallography Open Database and relaxing it with the learned potential PET-OMat"}, "ground_state": {"method": "r²SCAN", "program": "dft", "energy_above_hull_meV_per_atom": 50, "band_gap_eV": 0.0, "magnetic_order": "antiferromagnetic"}, "notes_on_the_results": {"notes": ["The valence and conduction bands overlap, by at least 0.10 eV.", "The remaining notes are on the crystal's structure and ground state.", "In its magnetic order, a distortion strains the crystal by up to 1.4%, which is averaged out in the structure that is given."]}, "run_times": {"this_property": ["HSE06 single point with band energies (12 atoms, 64 k-points, bands at 9 k-points, spin-polarised): 44 s on 16 vCPUs (AMD EPYC).", "HSE06 single point (12 atoms, 64 k-points, spin-polarised): 20 s on 16 vCPUs (AMD EPYC).", "Together these used 17 vCPU-minutes."]}}